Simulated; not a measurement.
{"formula": "UPd2Ge2", "space_group": "I4/mmm", "property": "surface energy and work function", "of": {"face": "(1 0 1)", "termination": "half a plane of U, with Pd at 0.97 Å beneath it as cut"}, "method": {"name": "r²SCAN on a slab", "program": "dft", "known_error": "In our r²SCAN tests on four faces of Fe and Ni, work functions were 0.25 to 1.0 eV too low, and Fe's mean surface energy matched measurement; other magnets' are untested."}, "notes": ["The slab was started in the crystal's magnetic order, and no other was tried at the face.", "Its f electrons can settle in other orbitals than the crystal's, which isn't checked directly. In our tests that moved a metal's surface energy by about 0.1 J/m², and made an oxide's far too high.", "The surface stress is rough: in our test on one face of a metal, it went from 0.8 to 1.9 N/m with the mesh and the thickness.", "The moments are sizes, for each element's outermost atoms, however deep those lie. Each is within a sphere whose radius is about 0.4 of its atom's shortest bond, so a change in that bond at the face changes the value by that alone.", "The cut leaves half of one plane on each side, and a face that ends in a whole plane can have very different values.", "The cut breaks 17.0 U–Ge (3.21 to 3.22 Å), 17.0 U–Pd (3.33 to 3.38 Å), 8.5 Pd–Ge (2.53 Å) and 8.5 Pd–Pd (2.97 Å) bonds per nm², for the two new faces together.", "The slab is bare and stoichiometric. A learned potential (PET-OMat) chose its cut and starting positions, from which r²SCAN relaxed it. A reconstruction may have been missed, and no other thickness was tried.", "The values leave out spin–orbit coupling.", "The remaining notes are on the crystal's structure and ground state.", "A partly filled 5f shell has several states in r²SCAN, and a calculation can end in one that is up to 0.1 eV per atom above the lowest, with another gap and another ranking of the magnetic orders. In our tests, r²SCAN's volumes for metals with moments on uranium ran from 4% too small to 7% too large.", "DFT can miss strong correlation in the 5f bands of uranium, so the real states at the Fermi level may be quite different.", "r²SCAN can give a metal moments that are too large, or that the real one lacks, and can choose the wrong order."], "caution": "The crystal's structure or ground state is in some doubt; see the notes after the results.", "structure": {"cell": {"a": 4.209, "c": 10.454}, "sites": [["U", "2a", 0, 0, 0], ["Pd", "4d", 0, 0.5, 0.25], ["Ge", "4e", 0, 0, 0.3831]], "relaxed_in": "r²SCAN", "starting_structure": "a calculated one from the Materials Project", "slab": {"atoms": 40, "thickness_A": 15.7, "surface_cell": {"a": 4.17, "b": 11.29, "gamma": 90.0}}}, "values": {"surface_energy_J_per_m2": 1.35, "work_function_eV": 3.5, "tensile_surface_stress_averaged_over_directions_N_per_m": 0.6, "outer_atoms_move_out_from_slab_middle_A": {"U": -0.41}, "moment_within_spheres_of_topmost_atoms_μB": {"U": 2.65}, "their_moment_within_spheres_in_the_crystal_μB": {"U": 2.56}}, "ground_state": {"method": "r²SCAN", "program": "dft", "energy_above_hull_meV_per_atom": 0, "magnetic_order": "antiferromagnetic"}, "notes_on_the_results": {"notes": ["Another cut of this face gives 1.36 J/m², as the mean of its two sides.", "The remaining notes are on the crystal's structure and ground state.", "The ground state's moments on uranium are the spins alone, without the orbital moments that spin–orbit coupling brings. The real moments on uranium, and their order, may be quite different, and in many such metals they vanish.", "In its magnetic order, a distortion strains the crystal by up to 0.8% and shifts atoms by up to 0.02 Å, which is averaged out in the structure that is given."]}, "run_times": {"this_property": ["The learned potential PET-OMat, first guess at the structure, which DFT may not use (10 atoms): 10 s on 4 vCPUs (AMD EPYC).", "The learned potential PET-OMat, screening and relaxations of candidate slabs, 3 runs (at most 96 atoms): from 45 s (1 face) to 3.9 min (12 faces) on 16 vCPUs (AMD EPYC), summing to 5.6 min.", "r²SCAN relaxation in a fixed cell, with its SCF unconverged, 2 runs (20 atoms, spin-polarised, cell with vacuum): 16 min (81 k-points) and 23 min (45 k-points, 5 steps) on 16 vCPUs (AMD EPYC).", "r²SCAN relaxation in a fixed cell, with its SCF unconverged (40 atoms, 36 k-points, spin-polarised, cell with vacuum): 65 s on one H100 GPU.", "r²SCAN relaxation in a fixed cell (20 atoms, 45 k-points, spin-polarised, cell with vacuum, 6 steps): 10 min on one H100 GPU.", "r²SCAN relaxation in a fixed cell, 3 runs (spin-polarised, cell with vacuum): from 8.7 min (20 atoms, 45 k-points, 3 steps) to 2.2 h (40 atoms, 27 k-points, 8 steps) on 16 vCPUs (AMD EPYC), summing to 4.1 h.", "r²SCAN relaxation in a fixed cell (40 atoms, 36 k-points, spin-polarised, cell with vacuum, 6 steps): 1.8 h on 32 vCPUs (AMD EPYC).", "r²SCAN single point, 5 runs (spin-polarised): from 62 s (10 atoms, 1,183 k-points) to 8.2 min (40 atoms, 65 k-points, cell with vacuum) on one H100 GPU, summing to 23 min.", "r²SCAN single point, 2 runs (spin-polarised, cell with vacuum): 19 min (20 atoms, 91 k-points) and 2.1 h (40 atoms, 52 k-points) on 32 vCPUs.", "r²SCAN single point, 3 runs (spin-polarised): from 2.3 min (10 atoms, 1,183 k-points) to 11 min (20 atoms, 676 k-points) on 16 vCPUs (AMD EPYC), summing to 18 min.", "r²SCAN single point, with its SCF unconverged, 2 runs (40 atoms, spin-polarised, cell with vacuum): 19 min (65 k-points) and 3.1 h (52 k-points) on 16 vCPUs (AMD EPYC).", "Together these used 268 vCPU-hours and 35 min of an H100.", "These runs were for 5 cuts of its faces together."]}}